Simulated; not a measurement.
{"formula": "MgFe2O4", "space_group": "Imma", "property": "relaxed structure and ground state", "method": {"name": "optB88-vdW", "program": "VASP 6.6.1", "in_general": "The crystal is relaxed with density functional theory in VASP, a plane-wave PAW code, using optB88-vdW, a nonlocal van der Waals functional, with spin. DFT starts from a learned potential's guess (PET-MAD or PET-OMat) where that lies near the starting structure, and from the starting structure too where the guess goes far. A few collinear magnetic orders are tried wherever a moment survives, and the relaxation keeps the starting symmetry unless such an order lowers it. All this is at 0 K, for perfectly ordered crystals, without zero-point energy, spin–orbit coupling or a Hubbard U. VASP gives the energies, forces and stresses, and our own optimiser moves the atoms and the cell, with the stress corrected for the finite cutoff.", "caveats": ["This functional's exchange is a GGA's, which makes a magnetic insulator's gap far too narrow, or closes it. In our test rev-vdW-DF2 gave NiCl₂ 1.0 eV, where HSE06 gave 4.2.", "The ground state's runs didn't search the filling of the open d or f shell, so a state of lower energy, perhaps with a gap, may have been missed.", "The real crystal is a cubic spinel that is mostly inverse, with Mg and Fe mixed on the octahedral sites. This is an ordered model of the wholly inverse one, in Imma, whose a and b axes lie at 45° to the cube's."]}, "notes": ["This functional's exchange is a GGA's, which makes a magnetic insulator's gap far too narrow, or closes it. In our test rev-vdW-DF2 gave NiCl₂ 1.0 eV, where HSE06 gave 4.2."], "values": {"volume_Å3_per_atom": 10.44, "density_g_per_cm3": 4.54, "formation_energy_eV_per_atom": -1.96, "band_gap_eV": 0.0, "magnetic_order": "ferrimagnetic", "net_spin_moment_μB_per_formula_unit": 0.09, "largest_atomic_spin_moment_μB": 3.4}, "structure": {"cell": {"a": 5.889, "b": 5.977, "c": 8.304}, "sites": [["Mg", "4a", 0, 0, 0], ["Fe", "4c", 0.25, 0.25, 0.25], ["Fe", "4e", 0, 0.25, 0.6216], ["O", "8h", 0, 0.0111, 0.2509], ["O", "8i", 0.2412, 0.25, 0.0141]], "relaxed_in": "optB88-vdW", "starting_structure": "a guess, made by putting its elements into the structure of NiFe2O4 from the Materials Project", "before_relaxation": {"space_group": "Imma", "cell": {"a": 5.936, "b": 5.939, "c": 8.341}, "sites": [["Mg", "4a", 0, 0, 0], ["Fe", "4c", 0.25, 0.25, 0.25], ["Fe", "4e", 0, 0.25, 0.6225], ["O", "8h", 0, 0.0135, 0.2477], ["O", "8i", 0.2404, 0.25, 0.0084]]}}, "notes_on_the_results": {"notes": ["Relaxed MgFe₂O₄: space group Imma, 14 atoms in the primitive cell, 10.44 Å³ per atom, 4.54 g/cm³", "Neighbours: Mg has 6 O (4 at 2.06 and 2 at 2.08 Å) [MgO₆ octahedron, angles 85 to 95°]. Fe1 has 6 O (2 at 1.96 and 4 at 2.05 Å) [FeO₆ octahedron]. Fe2 has 4 O (2 at 1.89 and 2 at 1.90 Å) [FeO₄ tetrahedron]. O1 has 3 Fe (1 at 1.89 and 2 at 2.05 Å) and 1 Mg at 2.08 Å. O2 has 2 Fe at 1.90 and 1.96 Å and 2 Mg at 2.06 Å. The shortest Fe–Fe distance is 2.94 Å, Mg–Fe 2.95 Å and Mg–Mg 2.99 Å.", "Formation energy: −1.960 eV per atom, from hcp Mg (space group P6_3/mmc), ferromagnetic bcc Fe (space group Im-3m) and O₂ molecules.", "Magnetism: ferrimagnetic, with a net moment of 0.09 μB per formula unit (μ₀M = 0.015 T). Spins are parallel out to 2.94 Å, and opposed in all of the Fe1–Fe2 pairs at 3.42 Å and in all at 3.50 Å. The moments within atomic spheres, whose radii are about 0.4 of each atom's shortest bond and so grow with it, are Fe1 −3.40, Fe2 3.30, O2 0.05 μB.", "This is the lowest state found from 26 collinear starts. On one structure close to the final one, rougher runs with fewer k-points give the states these energies in meV per Fe, by the share of pairs that are opposed: this order (none of Fe1–Fe1 at 2.94 Å, all of Fe1–Fe2 at 3.42 Å, all at 3.50 Å and none of Fe2–Fe2 at 3.61 Å), −274; none of Fe1–Fe1 at 2.94 Å, none of Fe1–Fe2 at 3.42 Å, all at 3.50 Å and all of Fe2–Fe2 at 3.61 Å, −111; all of Fe1–Fe1 at 2.94 Å, half of Fe1–Fe2 at 3.42 Å, half at 3.50 Å and none of Fe2–Fe2 at 3.61 Å, −84; parallel (1.3 to 3.4 μB on Fe), 0. With each relaxed and with the full k-points, this state lies 159 meV per Fe below the state whose large Fe spins are parallel. The list leaves out further states, from −79 up.", "Band gap (optB88-vdW): none, as the valence and conduction bands overlap, by at least 0.37 eV. The density of states at the Fermi level, averaged over about 0.1 eV, is 0.16 per eV per atom. Its spin polarisation is 2%, in favour of the minority spin. It isn't a half-metal: the minority spin has a gap of 0.62 eV, but the Fermi level lies 0.18 eV below it."]}, "run_times": {"this_calculation": ["The learned potential PET-OMat, first guess at the structure, which DFT may not use (14 atoms): 10 s on 4 vCPUs (AMD EPYC).", "VASP, optB88-vdW single point, 20 runs (14 atoms): from 72 s (3×3×3 k-mesh, spin-polarised, light settings) to 12 min (7×7×7 k-mesh, spin-polarised) on 16 vCPUs, summing to 89 min.", "VASP, optB88-vdW single point, 14 runs (28 atoms, spin-polarised): from 4.9 min to 39 min (both of those: 64 k-points, light settings) on 32 vCPUs, summing to 2.4 h.", "The learned potential PET-OMat, finite-difference Hessian to precondition DFT's relaxation, 7 runs: from 10 s (14 atoms) to 13 s (28 atoms) on 4 vCPUs (AMD EPYC), summing to 79 s.", "VASP, optB88-vdW relaxation, 5 runs (14 atoms, spin-polarised): from 16 min (4×4×4 k-mesh, 7 steps) to 40 min (5×5×5 k-mesh, 6 steps) on 16 vCPUs, summing to 2.1 h.", "VASP, optB88-vdW relaxation, 2 runs (28 atoms, spin-polarised): 56 min (72 k-points, 6 steps) and 91 min (200 k-points, 4 steps) on 32 vCPUs.", "VASP, optB88-vdW single point with band energies (14 atoms, 300 k-points, bands at 584 k-points, spin-polarised): 33 min on 16 vCPUs (Intel Xeon).", "Together these used 221 vCPU-hours."]}}